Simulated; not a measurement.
{"property": "binding energies and charge levels of a defect pair", "host": "crystalline InGaZnO₄, with Ga and Zn ordered in rows", "formula": "InGaZnO4", "space_group": "P2/m", "defect": "Li on a site of Zn next to a vacancy of Zn", "symbol": "Li_Zn–v_Zn", "method": "The defects' values and the gaps are calculated by DFT, and not measured. The main ones are the hybrid HSE06's, with PBE0's and r²SCAN's beside them where those were obtained. The program is the DFT code, a plane-wave PAW code, at 420 eV, with one mean-value k-point in each supercell. In every functional the cell is held at r²SCAN's lattice, and the host's sites and the distances between them are r²SCAN's. At each charge r²SCAN relaxed many starts in the small cell (sites, bonds made or broken, spins and random moves), and the best of those in the main cell. HSE06 then relaxed the best few at the charges that might be stable, with further starts where a carrier might settle on one atom. PBE0, whose gap is wider, relaxed HSE06's lowest states again. Charged cells have Kumagai and Oba's correction (Phys. Rev. B 89, 195205), by our own code, with the static permittivity. Band edges are the perfect crystal's in the same functional, a hybrid's from a coarse mesh plus r²SCAN's change to a fine one, and they aren't shifted to the measured gap. As a check of the size, r²SCAN's lowest structures were relaxed again in the large cell. There is no spin–orbit coupling, dispersion term or vibrational energy. Each run's spin is collinear and fixed. Open shells with no net spin were tried only on dangling bonds in a covalent crystal, or where some moments had turned over by themselves. Holes on separate anions were mostly tried only with parallel spins, so their net spin is undecided.", "known_error": "Against 60 measured levels of pairs, most of them in Si and none a deep one in an oxide, this method's HSE06 missed by 0.09 eV on average and by at most 0.42, so close levels or spins may be in the wrong order, and 14 of the 60 came out metastable or at or beyond a band's edge. Against 18 measured binding energies HSE06 missed by 0.21 eV on average and by at most 0.74, nearly always binding too strongly. Other functionals' values weren't checked against measurements. Levels in wide-gap oxides and nitrides are probably less sure, since they move with the share of exact exchange. The large cell moved about 95% of r²SCAN's levels and bindings by 0.09 eV or less, though it tends to move a layered host's further. Searching 61 defects again, with three times the random moves, found a lower state in HSE06 for 5 of them, by 0.2 to 0.5 eV, and at 7 of 183 stable charges.", "definitions": "The two parts are nearest neighbours of their kinds of site, and an interstitial lies beside its partner or on an atom beside it. A binding energy is the separate parts' energy less the pair's, so it's positive where they attract. At a fixed charge the parts share it in the cheapest way that their counted states allow, which may leave a hole (h⁺) or an electron (e⁻) to the crystal. At a given Fermi level each has its own stable charge, and electrons come and go at that level. A neutral defect is the lowest of its neutral state and its charged ones with their carriers given to the crystal, at the band's edge or self-trapped. Each charge has the lowest sites, shape and spin that were found for it, so a level may join states on unlike sites. Levels are thermodynamic. Stable charges, structures and unlabelled values are HSE06's. A level at or just beyond an edge is of a localised state, and may lie inside the real gap, above all where HSE06's is too narrow. Another functional's values are for the same charges, from its own valence band, and may lie outside its own gap. They're left out where no such state was obtained in it, or its lowest isn't counted. A state isn't counted if a carrier has over 30% of its weight spread on the far half of the atoms, so shallow, hydrogen-like levels are missing, and such a donor or acceptor shows as charged across the gap. Nor is one in which the host breaks down at an extreme charge, by joining its anions with more holes than the parts bring or by further atoms leaving their sites, though most that have a milder charge's shape do count, as do most pairs with v_O at +2. Such states weren't searched in full. A state's energy is its cell's less the perfect cell's, with its electrons exchanged at the valence band's top and no reservoir for its atoms. Its nearest atoms are in Å from its middle. An atom's moment is the spin in its share of the cell, which can be a neighbour's dangling bond's. A small v is a vacancy.", "notes_with_values_in_HSE06_unless_they_name_another_method": ["Some of these results are doubtful; see the notes after them."], "band_gap_eV": {"HSE06": 2.98, "PBE0": 3.68, "r2SCAN": 1.78}, "binding_energies": {"at_fixed_charge": [{"reaction": "Li_Zn(-1) + v_Zn(+1) → Li_Zn–v_Zn(0)", "binding_eV": {"HSE06": 0.71, "r2SCAN": 0.65}}, {"reaction": "Li_Zn(-1) + v_Zn(-1) → Li_Zn–v_Zn(-2)", "binding_eV": {"HSE06": -0.07, "PBE0": -0.06, "r2SCAN": -0.33, "r2SCAN_in_the_large_cell": -0.33}}, {"reaction": "Li_Zn(-1) + v_Zn(-2) → Li_Zn–v_Zn(-3)", "binding_eV": {"HSE06": -0.77, "PBE0": -0.76, "r2SCAN": -0.76, "r2SCAN_in_the_large_cell": -0.77}}], "by_fermi_level_in_HSE06": [{"fermi_level": "the valence band's top", "reaction": "Li_Zn(+1) + v_Zn(+1) + 2 e⁻ → Li_Zn–v_Zn(0)", "binding_eV": {"HSE06": -0.08}}, {"fermi_level": "mid-gap", "reaction": "Li_Zn(-1) + v_Zn(-2) → Li_Zn–v_Zn(0) + 3 e⁻", "binding_eV": {"HSE06": -0.18}}, {"fermi_level": "the conduction band's bottom", "reaction": "Li_Zn(-1) + v_Zn(-2) → Li_Zn–v_Zn(-3)", "binding_eV": {"HSE06": -0.77}}], "between_neutral_defects_in_HSE06": {"binding_eV": {"HSE06": 1.38}, "with_their_carriers_in_the_crystal": []}, "further_apart_in_r2SCAN": {"charge": -3, "about": "Some pairings beyond nearest neighbours, on the nearest pair's kinds of site, each relaxed once at its spin, with no search. A negative energy means that it's bound more strongly.", "pairings": [{"sites_apart_Å": 4.61, "energy_above_the_nearest_pair_eV": {"r2SCAN": -0.16}}, {"sites_apart_Å": 4.68, "energy_above_the_nearest_pair_eV": {"r2SCAN": -0.11}}]}}, "stable_charges_in_HSE06": [0, -2, -3], "charge_transition_levels": [{"transition": "(0/-2)", "above_valence_band_eV": {"HSE06": 1.63, "PBE0": 2.01, "r2SCAN": 0.55, "r2SCAN_in_the_large_cell": 0.55}, "below_conduction_band_in_HSE06_eV": 1.35}, {"transition": "(-2/-3)", "above_valence_band_eV": {"HSE06": 1.81, "PBE0": 2.2, "r2SCAN": 0.94, "r2SCAN_in_the_large_cell": 0.95}, "below_conduction_band_in_HSE06_eV": 1.18}], "levels_of_metastable_charges_between": [{"transition": "(0/-1)", "above_valence_band_eV": {"HSE06": 1.91, "r2SCAN": 0.64}, "below_conduction_band_in_HSE06_eV": 1.07}, {"transition": "(-1/-2)", "above_valence_band_eV": {"HSE06": 1.35, "r2SCAN": 0.47}, "below_conduction_band_in_HSE06_eV": 1.63}], "parts_alone": {"Li_Zn": {"stable_charges_in_HSE06": [1, 0, -1], "charge_transition_levels": [{"transition": "(+1/0)", "above_valence_band_eV": {"HSE06": 0.19, "PBE0": 0.57}, "below_conduction_band_in_HSE06_eV": 2.79}, {"transition": "(0/-1)", "above_valence_band_eV": {"HSE06": 0.6, "PBE0": 0.98, "r2SCAN": 0.1}, "below_conduction_band_in_HSE06_eV": 2.39}]}, "v_Zn": {"stable_charges_in_HSE06": [1, -2], "charge_transition_levels": [{"transition": "(+1/-2)", "above_valence_band_eV": {"HSE06": 1.2, "r2SCAN": 0.21}, "below_conduction_band_in_HSE06_eV": 1.78}], "levels_of_metastable_charges_between": [{"transition": "(+1/0)", "above_valence_band_eV": {"HSE06": 1.27}, "below_conduction_band_in_HSE06_eV": 1.72}, {"transition": "(0/-1)", "above_valence_band_eV": {"HSE06": 1.22, "PBE0": 1.6}, "below_conduction_band_in_HSE06_eV": 1.76}, {"transition": "(-1/-2)", "above_valence_band_eV": {"HSE06": 1.11, "PBE0": 1.49, "r2SCAN": 0.51, "r2SCAN_in_the_large_cell": 0.51}, "below_conduction_band_in_HSE06_eV": 1.88}]}}, "states": [{"method": "HSE06", "charge": 0, "stable_for_fermi_levels_eV": [0.0, 1.63], "net_spin_μB": 1, "structure": "One O lies between the sites, with 1 O at 1.30 Å and 1 In at 2.32 Å. One Li lies on a 5-fold site of Zn, with 5 O at 1.94 to 2.32 Å. A 5-fold site of Zn is empty, 1.35 Å from the O and 3.42 Å from the Li. A 4-fold site of O is empty, 1.37 Å from the O and 3.95 Å from the Li. The two empty sites are 1.98 Å apart. Those two atoms are 2.81 Å apart. Its largest moments, in μB, are 0.57 on O and 0.39 on O.", "energy_eV": {"HSE06": 6439.857}, "of_which_Kumagai_Oba_correction_eV": 0, "nearest_atoms": ["O 0.17 0.36 -0.24", "Li 1.03 -2.13 0.73", "O 0.95 0.13 0.77", "O -0.69 -2.98 0.99", "O 2.77 -2.91 1.18", "O 1.09 -2.02 -1.23", "O -0.51 2.91 1.18", "O -2.42 -0.17 1.07", "In 1.19 -0.16 -2.25", "O 1.14 -1.85 3.03", "In -2.38 -0.16 -2.34", "In -0.58 2.95 -2.33", "O -0.47 0.92 3.20", "O 0.99 1.78 -3.09", "O -2.16 1.77 -3.25", "O -0.60 -0.93 -3.23", "O 2.81 0.91 -1.14", "Ga 2.78 0.96 0.77"], "next_state_found": {"method": "HSE06", "higher_by_eV": {"HSE06": 0.13}, "net_spin_μB": 1, "structure": "One O lies between the sites, with 1 O at 1.30 Å and 1 In at 2.32 Å. One Li lies on a 5-fold site of Zn, with 5 O at 1.95 to 2.37 Å. A 5-fold site of Zn is empty, 1.38 Å from the O and 3.42 Å from the Li. A 4-fold site of O is empty, 1.50 Å from the O and 3.93 Å from the Li. The two empty sites are 1.98 Å apart. Those two atoms are 2.62 Å apart. Of the host's other atoms, these have drawn together: In–O from 3.38 to 2.23 Å. Its largest moments, in μB, are 0.59 on O and 0.35 on O."}}, {"method": "HSE06", "charge": -1, "stable_for_fermi_levels_eV": null, "net_spin_μB": 0, "structure": "One O lies between the sites, with 1 O at 1.47 Å and 1 In at 2.09 Å. One Li lies on a 5-fold site of Zn, with 5 O at 1.94 to 2.38 Å. A 5-fold site of Zn is empty, 1.52 Å from the O and 3.23 Å from the Li. A 4-fold site of O is empty, 1.02 Å from the O and 3.75 Å from the Li. The two empty sites are 1.98 Å apart. Those two atoms are 3.00 Å apart.", "energy_eV": {"HSE06": 6441.766}, "of_which_Kumagai_Oba_correction_eV": 0.346}, {"method": "HSE06", "charge": -2, "stable_for_fermi_levels_eV": [1.63, 1.81], "net_spin_μB": 1, "structure": "One Li lies on a 5-fold site of Zn, with 5 O at 1.92 to 2.45 Å. A 5-fold site of Zn is empty, 3.35 Å from the Li. Its largest moments, in μB, are 0.89 on O.", "energy_eV": {"HSE06": 6443.115}, "of_which_Kumagai_Oba_correction_eV": 0.933, "nearest_atoms": ["Li 0.80 -1.47 -0.04", "O 0.82 -1.43 -1.96", "O 1.02 0.44 0.40", "O -0.91 -2.41 0.32", "O 2.56 -2.29 0.46", "O -0.82 1.44 -1.98", "O -0.73 3.53 0.52", "O -2.65 0.40 0.38", "O 0.93 -1.29 2.40", "O -0.70 1.52 2.53"], "next_state_found": {"method": "HSE06", "higher_by_eV": {"HSE06": 0.25}, "net_spin_μB": 1, "structure": "One Li lies on a 5-fold site of Zn, with 4 O at 1.91 to 2.02 Å. A 5-fold site of Zn is empty, 3.25 Å from the Li. Its largest moments, in μB, are 0.86 on O."}}, {"method": "HSE06", "charge": -3, "stable_for_fermi_levels_eV": [1.81, 2.98], "net_spin_μB": 0, "structure": "One Li lies on a 5-fold site of Zn, with 4 O at 1.88 to 2.06 Å. A 5-fold site of Zn is empty, 3.26 Å from the Li.", "energy_eV": {"HSE06": 6444.922}, "of_which_Kumagai_Oba_correction_eV": 1.823, "nearest_atoms": ["Li -0.81 1.41 -0.02", "O 0.85 0.70 0.47", "O -0.89 1.43 -1.95", "O 0.78 -1.46 -2.01", "O -0.78 3.40 0.46", "O -2.59 0.44 0.31", "O 2.64 -2.38 0.49", "O -1.05 -2.48 0.36", "O 0.91 -1.35 2.55", "O -0.78 1.50 2.52", "Ga 0.84 0.52 2.36"], "next_state_found": {"method": "HSE06", "higher_by_eV": {"HSE06": 0.17}, "net_spin_μB": 0, "structure": "One Li lies on a 5-fold site of Zn, with 5 O at 2.00 to 2.26 Å. A 5-fold site of Zn is empty, 3.06 Å from the Li."}}], "search": {"charges_tried": [-5, -4, -3, -2, -1, 0, 1], "r2SCAN_relaxations_in_the_small_cell": 265, "r2SCAN_relaxations_in_the_main_cell": 34, "HSE06_relaxations": 31}, "host_crystal": {"lattice": "relaxed in r²SCAN", "primitive_cell_Å": ["6.6339 0.0247 0.0277", "-1.6478 2.8541 0.0000", "1.6985 0.9806 8.6079"], "atoms_Å": ["Ga 1.6543 2.8578 0.0470", "In 1.6927 2.8800 5.5759", "Ga 0.0327 1.9216 2.4968", "O 1.6350 2.8467 2.2002", "O 0.0520 1.9327 0.3436", "O 6.6606 1.9428 4.4664", "O 5.0066 0.9878 6.7130", "Zn 1.6929 0.9774 8.5639", "In 5.0097 2.8923 5.5897", "Zn 3.3403 1.9285 2.5878", "O 5.0529 2.9173 2.3209", "O 3.2680 1.8868 0.2505", "O 3.3670 1.9440 4.5695", "O 1.6662 0.9620 6.5822"], "static_permittivity_in_r2SCAN_xx_yy_zz": [9.2, 9.1, 17.2], "supercells": {"small": {"atoms": 84, "nearest_image_Å": 9.9}, "main": {"atoms": 168, "nearest_image_Å": 13.2, "matrix": [[-2, -3, 1], [0, 3, -1], [-1, -3, -1]], "k_point": [0.147, 0.187, -0.292]}, "large": {"atoms": 336, "nearest_image_Å": 17.3}}}, "notes_on_the_results": {"notes_with_values_in_HSE06_unless_they_name_another_method": ["Li_Zn–v_Zn(0) has more of the host's atoms off their sites than at -3, so its further carriers may be held by the rearranged host as much as by the defect.", "Li_Zn–v_Zn(+1) has a state in which atoms of the host have joined or left their sites to take the further holes, which isn't counted. It would lie under the less positive charges for a Fermi level below 0.90 eV.", "v_Zn(+1) has more of the host's atoms off their sites than at -2, so its further carriers may be held by the rearranged host as much as by the defect.", "v_Zn(+1) wasn't searched in full, and its shape wasn't carried to further charges or to pairs, so a pair's binding against it may be too weak.", "v_Zn(0) has more of the host's atoms off their sites than at -2, so its further carriers may be held by the rearranged host as much as by the defect.", "v_Zn(+2) has a state in which atoms of the host have joined or left their sites to take the further holes, which isn't counted. It would lie under the less positive charges for a Fermi level below 0.72 eV."]}, "run_times": ["search of many r²SCAN relaxations, four at a time, in the small cell, 11 runs (83 to 84 atoms): 403 to 2,416 s each on 16 vCPUs (AMD EPYC).", "r²SCAN relaxation, in the main cell, 37 runs: 78 to 558 s each on 8 vCPUs (AMD EPYC, Intel Xeon).", "HSE06 band edges, in the primitive cell (14 atoms): 20 s on 32 vCPUs (AMD EPYC).", "r²SCAN band edges, in the primitive cell, 2 runs (14 atoms): 8 to 75 s each on 32 vCPUs (AMD EPYC).", "HSE06 relaxation, in the main cell, 32 runs: 7 to 36 s each on one H100.", "r²SCAN relaxation, in the large cell: 64 s on 32 vCPUs (AMD EPYC).", "r²SCAN relaxation, in the large cell, 3 runs: 7 to 15 s each on one H100.", "PBE0 relaxation, in the main cell, 4 runs: 7 to 12 s each on one H100.", "PBE0 band edges, in the primitive cell (14 atoms): 19 s on 32 vCPUs (AMD EPYC)."]}